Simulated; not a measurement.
{"formula": "Sr6MgRu2O12", "space_group": "C2/m", "property": "electric field gradients and quadrupole couplings", "method": {"name": "r²SCAN", "program": "dft", "known_error": "In our tests on 74 crystals, none a known magnet or with a U, 83 quadrupole couplings lay typically 10% from the measured ones, but small ones can be far off, and in four salts with nearly degenerate d orbitals Fe's Mössbauer splittings were mostly 1.6 to 3 times too large."}, "notes": ["The gradients are for atoms at rest. Vzz is the tensor's principal value of largest size. A coupling is the size of eQVzz/h, for the isotope's tabulated quadrupole moment Q (Stone, IAEA, INDC(NDS)-0833, 2021). A site's number counts its element's sites in the structure's order.", "The gradients are those of the magnetic state, whose order, uneven filling of the orbitals or slight distortion can give a site a gradient or an asymmetry that the structure's symmetry forbids. Where it makes a site's atoms differ, the largest is given. An NQR line leaves out the hyperfine field of that order, which would split it.", "The remaining notes are on the crystal's structure and ground state.", "r²SCAN can choose the wrong magnetic order, or give one to a crystal that really has none."], "caution": "Some of these results are doubtful; see the notes after them.", "values": {"sites": {"Sr1": {"Vzz_1e21_V_per_m2": -7.13, "asymmetry": 0.16, "isotope": "87Sr", "quadrupole_coupling_size_MHz": 52.6, "highest_NQR_line_MHz": 8.75}, "Sr2": {"Vzz_1e21_V_per_m2": 2.49, "asymmetry": 0.88, "isotope": "87Sr", "quadrupole_coupling_size_MHz": 18.3, "highest_NQR_line_MHz": 2.85}, "Sr3": {"Vzz_1e21_V_per_m2": 2.84, "asymmetry": 0.3, "isotope": "87Sr", "quadrupole_coupling_size_MHz": 21.0, "highest_NQR_line_MHz": 3.47}, "Mg": {"Vzz_1e21_V_per_m2": -0.93, "asymmetry": 0.09, "Vzz_axis": "towards a neighbouring O", "isotope": "25Mg", "quadrupole_coupling_size_MHz": 4.46, "highest_NQR_line_MHz": 1.33}, "Ru": {"Vzz_1e21_V_per_m2": 1.49, "asymmetry": 0.44, "isotope": "101Ru", "quadrupole_coupling_size_MHz": 16.5, "highest_NQR_line_MHz": 4.79}, "O1": {"Vzz_1e21_V_per_m2": 7.76, "asymmetry": 0.05, "isotope": "17O", "quadrupole_coupling_size_MHz": 4.8, "highest_NQR_line_MHz": 1.44}, "O2": {"Vzz_1e21_V_per_m2": -1.89, "asymmetry": 0.44, "isotope": "17O", "quadrupole_coupling_size_MHz": 1.17, "highest_NQR_line_MHz": 0.338}, "O3": {"Vzz_1e21_V_per_m2": 6.29, "asymmetry": 0.04, "isotope": "17O", "quadrupole_coupling_size_MHz": 3.89, "highest_NQR_line_MHz": 1.17}, "O4": {"Vzz_1e21_V_per_m2": 6.51, "asymmetry": 0.08, "isotope": "17O", "quadrupole_coupling_size_MHz": 4.03, "highest_NQR_line_MHz": 1.21}, "O5": {"Vzz_1e21_V_per_m2": 6.69, "asymmetry": 0.07, "isotope": "17O", "quadrupole_coupling_size_MHz": 4.14, "highest_NQR_line_MHz": 1.24}}}, "structure": {"cell": {"a": 16.541, "b": 5.516, "c": 6.903, "beta": 113.54}, "sites": [["Sr", "4i", 0.1128, 0, 0.7081], ["Sr", "4i", 0.2084, 0, 0.2913], ["Sr", "4i", 0.4512, 0, 0.7107], ["Mg", "2a", 0, 0, 0], ["Ru", "4i", 0.334, 0, 0.001], ["O", "4e", 0.25, 0.25, 0], ["O", "4i", 0.057, 0, 0.3317], ["O", "4i", 0.281, 0, 0.6839], ["O", "4i", 0.3853, 0, 0.315], ["O", "8j", 0.086, 0.2585, -0.0002]], "relaxed_in": "r²SCAN", "starting_structure": "a guess, made by putting other elements into another crystal's structure, and relaxing or resizing it with learned potentials"}, "ground_state": {"method": "r²SCAN", "program": "dft", "energy_above_hull_meV_per_atom": 0, "magnetic_order": "antiferromagnetic"}, "notes_on_the_results": {"notes": ["Where the asymmetry is near 1, Vzz's sign and axis say little.", "The remaining notes are on the crystal's structure and ground state.", "Without a U, the gap in r²SCAN of a compound with moments on an open d shell can be several times too narrow.", "The ground state leaves out spin–orbit coupling, which is strong on Ru, and can change or remove the moments, and with them the order and any gap."]}, "run_times": {"this_property": ["r²SCAN single point with electric field gradients (21 atoms, 144 k-points, spin-polarised): 40 s on 16 vCPUs (AMD EPYC)."]}}